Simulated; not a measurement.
{"formula": "Rb4MgBr6", "space_group": "R-3c", "property": "band gap", "method": {"name": "HSE06, without phonons or spin–orbit coupling, but for the values that name the coupling", "program": "dft"}, "notes": ["The change that spin–orbit coupling makes to the gap is from HSE06 made self-consistent with it.", "Coordinates of k are in the reciprocal axes of the conventional cell."], "structure": {"cell": {"a": 12.833, "c": 16.159}, "sites": [["Rb", "6a", 0, 0, 0.25], ["Rb", "18e", 0.3724, 0, 0.25], ["Mg", "6b", 0, 0, 0], ["Br", "36f", 0.0273, 0.1852, 0.4031]], "relaxed_in": "r²SCAN+rVV10", "starting_structure": "a calculated one from the Alexandria database"}, "values": {"band_gap_eV": 5.28, "gap_type": "direct", "valence_top_at": "Γ", "conduction_bottom_at": "Γ", "least_direct_gap_eV": 5.28, "band_gap_with_spin_orbit_eV": 5.12, "least_direct_gap_with_spin_orbit_eV": 5.12}, "ground_state": {"method": "r²SCAN+rVV10", "program": "dft", "energy_above_hull_meV_per_atom": 0, "band_gap_eV": 4.65, "magnetic_order": "none"}, "notes_on_the_results": {"notes": ["The valence bands are as high at the zone-boundary point k = (0, 0.5, 1), to within 0.01 eV."], "on_the_method": {"known_error": "In our tests on ten ionic halides to which it gave 4 to 6 eV, HSE06 was 1.1 to 2.6 eV narrower than the measured band gap."}}, "run_times": {"this_property": ["HSE06 single point with band energies, 2 runs (22 atoms): 22 s (2×2×2 k-mesh, bands at 1 k-point) and 44 s (9 k-points, bands at 4 k-points) on 16 vCPUs (Intel Xeon).", "r²SCAN+SOC single point with band energies (22 atoms, 3×3×3 k-mesh, with a search for the band edges over many further k-points): 24 s on 16 vCPUs (Intel Xeon).", "HSE06+SOC single point with band energies (22 atoms, 9 k-points, bands at 1 k-point): 1.9 min on 32 vCPUs (Intel Xeon).", "r²SCAN single point, 2 runs (22 atoms): 10 s (3×3×3 k-mesh) and 14 s (54 k-points) on 4 vCPUs (Intel Xeon).", "r²SCAN single point with band energies, 2 runs (22 atoms, 3×3×3 k-mesh): 8 s (bands at 16 k-points) and 12 s (bands at 25 k-points) on 16 vCPUs (Intel Xeon).", "Together these used 91 vCPU-minutes."]}}